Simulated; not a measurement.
{"step": "SiOC(CF3)(CHC(CF3)(O))* → hfac* + Si*", "abbreviations": {"hfac": "hexafluoroacetylacetonate, C5HO2F6"}, "face": "Cu(111)", "about": "Part of a network of reactions for the thermal atomic layer deposition of Cu on itself. The slab was cut from the crystal at rev-vdW-DF2's lattice (a = 3.608 Å), and is 6.2 Å thick, with its lowest 50% of atoms held. In rev-vdW-DF2's tests of this slab with Cl, CO and an adatom, a finer k-mesh than the energies' moved an energy of adsorption by up to 0.02 eV (1.4%), a wider cell (where the site was the same) by 0.03 eV (2.2%), and more held layers by 0.04 eV (3.0%), where the percentages are of those energies' mean size.", "method": "Plane-wave PAW DFT in our DFT code. rev-vdW-DF2 made the structures and vibrations, from starts that learned potentials proposed, and r²SCAN+rVV10, optB88-vdW and RPBE are single points on those structures. optB88-vdW is close kin to rev-vdW-DF2, so their agreement shows little, and RPBE has no dispersion, so it binds large fragments too weakly. A star marks what is adsorbed. Each fragment is alone in its cell on a clean face, where a film that grows is crowded and rough. Energies are electronic, with no zero-point energy unless they say so. The slab is Cu100, with its lowest 50 atoms held, in a cell of 1.41 nm² by 25 Å, with a dipole correction. Its k-mesh is 2×2 shifted for structures and 3×3 shifted for energies, which are extrapolated from a Gaussian smearing of 0.2 eV. Each energy had a search for lower electronic states. rev-vdW-DF2's also tested for a magnet, and the other methods have spin only where it found one. Wavenumbers are with the slab held still, so by the reduced mass the stretch of a bond to one of its atoms is too low, by up to about half where that atom is much the lighter. Reactants and products are each at their lowest found, and apart, from runs that aren't among those timed here. Atoms count as bonded within 1.22 times the sum of their covalent radii plus 0.1 Å, and hollows of different stacking aren't told apart.", "search": "The learned potential PET-MAD began 18 scans and 40 guesses with the bonds half made, and refined the lowest, which it also tried at 24 other places. Another learned potential climbed from 32 copies of the lowest tops. DFT tried 3 of the lowest paths, and a lower one may exist. Moves between sites and conformers are taken to be faster than the step. One calculator jumped between all these structures, which is the likely cause of any warning on its trajectory's energy.", "known_errors": ["Against 15 barriers of small molecules on Ru, Rh, Ir and NiAl, derived from measurements (three are those of functionals that match molecular beams, one of them RPBE), the mean absolute error was 0.41 eV (46% of the mean size) in rev-vdW-DF2, 0.50 (55%) in r²SCAN+rVV10, 0.35 (39%) in optB88-vdW and 0.16 (18%) in RPBE. On average rev-vdW-DF2 put the 7 from the gas 0.56 eV (77%) too low, the 5 splittings on the surface 0.29 eV (31%) too low and the 3 recombinations 0.28 eV (22%) too high. In rev-vdW-DF2, 29 differences between them of over 0.2 eV (0.87 on average) were 58% off, and 86% had the right sign. So rev-vdW-DF2 missed our pass mark (0.2 eV and 25%, with differences under 50% off and 85% right in sign). RPBE met it. Trends between faces are barely tested. No measured case had a halogen, a precursor or a large ligand, or was on Mo or a silicide.", "A random 162 steps were searched again on PET-MAD alone, about three times as hard and from another seed. In rev-vdW-DF2 its top was over 0.1 eV lower (about 14% of a typical barrier) in 24, and that much higher in 11. Only 10 of the lower ones were converged saddles that lead to the products, and those were at most 0.5 eV lower.", "As a test of the program alone, VASP made r²SCAN+rVV10 single points on the same structures for 1099 steps of smaller fragments without spin. Its barriers differed from our DFT code's by a mean 0.004 eV (0.6% of their mean size), and by at most 0.03."], "outcome": "On the lowest proposed path DFT couldn't converge this step's saddle, so the barrier is only an estimate, which may be too high or too low. The top is no stationary point: DFT relaxed it with its reacting coordinates held where PET-MAD's path was highest, and with springs on any other bond within the adsorbate that was about to part. ", "reaction_energy_eV": {"rev-vdW-DF2": 0.4, "r²SCAN+rVV10": 0.48, "optB88-vdW": 0.36, "RPBE": -0.01, "range": "0.49 eV, 157% of their mean size (0.12 eV without RPBE)", "signs": "too near zero to tell"}, "in_rev-vdW-DF2": {"apart": {"SiOC(CF3)(CHC(CF3)(O))*": "O to 2 Cu; C to 1 Cu; Si to 4 Cu", "hfac*": "O to 2 Cu (×2)", "Si*": "Si to 3 Cu"}, "at_the_top": {"bonds_to_the_slab_Å": {"O1–Cu(s)": [2.03], "O6–Cu(s)": [2.2], "Si7–Cu(s)": [2.27, 2.29, 2.45]}, "own_bonds_Å": {"O1–C2": 1.26, "C2–C3": 1.41, "C3–C5": 1.39, "C5–O6": 1.28, "C5–C8": 1.54, "C8–F9": 1.36, "C8–F10": 1.36, "C8–F11": 1.35, "C2–C12": 1.55, "C12–F13": 1.36, "C12–F14": 1.34, "C12–F15": 1.35}, "bader_charge_e": -0.3, "bader_charges_e": {"O1": -1.12, "C2": 0.87, "C3": -0.02, "C5": 0.77, "O6": -1.14, "Si7": 0.55, "C8": 1.74, "F9": -0.63, "F10": -0.63, "F11": -0.63, "C12": 1.74, "F13": -0.63, "F14": -0.63, "F15": -0.62}, "work_function_eV": {"clean": 5.04, "with_it": 5.08}, "d_band_centre_of_the_bonded_atoms_when_clean_eV": -2.45, "largest_move_of_a_slab_atom_Å": 0.14, "wavenumbers_cm-1": "109i 20 23 26 30 36 41 61 92 106 137 182 186 218 233 254 274 288 306 328 418 427 486 502 545 555 632 692 708 734 776 812 912 1040 1058 1064 1124 1128 1147 1203 1252 1402 1514 1558 3138", "structure_Å": "O1 0.00 0.00 2.12; C2 -0.62 0.53 3.07; C3 -0.40 1.80 3.65; H4 -1.03 2.09 4.49; C5 0.61 2.67 3.26; O6 1.45 2.51 2.31; Si7 3.46 3.52 1.72; C8 0.77 3.99 4.04; F9 0.57 5.05 3.21; F10 2.03 4.10 4.54; F11 -0.09 4.11 5.07; C12 -1.80 -0.29 3.66; F13 -2.97 0.11 3.10; F14 -1.65 -1.61 3.40; F15 -1.92 -0.14 5.00; Cu(s) -0.12 0.03 0.09; Cu(s) 1.19 2.27 0.13; Cu(s) 3.75 2.14 -0.05; Cu(s) 2.40 4.53 -0.05; Cu(s) 4.98 4.45 0.04"}}, "notes": ["Whatever has over nine atoms other than H is in a wider cell than the rest. Each energy is taken against its own cell's clean slab.", "In RPBE the top lies below the reactants or the products, so the barrier is only the rise to the higher of those."], "run_times": ["a search for a fragment's poses with the learned potential PET-MAD (115 atoms): 1,312 s on 16 vCPUs (Intel Xeon).", "a search for a step's saddles with the learned potential PET-MAD (115 atoms): 1,078 s on 16 vCPUs (AMD EPYC).", "rev-vdW-DF2 search for a saddle and its ends in our DFT code, with the learned potential PET-MAD choosing the steps, 2 runs (115 atoms): 2,031 to 9,655 s each on 16 vCPUs (AMD EPYC, Intel Xeon).", "rev-vdW-DF2 relaxation of a slab in our DFT code (100 atoms): 52 s on 16 vCPUs (AMD EPYC).", "rev-vdW-DF2 single point on a slab in our DFT code, with a search for lower electronic states, 3 runs (100 to 115 atoms): 39 to 812 s each on 16 vCPUs (AMD EPYC, Intel Xeon).", "r²SCAN+rVV10 single point on a slab in our DFT code, with a search for lower electronic states, 2 runs (100 to 115 atoms): 264 to 986 s each on 16 vCPUs (AMD EPYC, Intel Xeon).", "optB88-vdW single point on a slab in our DFT code, with a search for lower electronic states, 2 runs (100 to 115 atoms): 127 to 194 s each on 16 vCPUs (AMD EPYC, Intel Xeon).", "RPBE single point on a slab in our DFT code, with a search for lower electronic states, 2 runs (100 to 115 atoms): 102 to 118 s each on 16 vCPUs (AMD EPYC, Intel Xeon).", "searches for saddles and their ends with a learned potential, and not DFT (115 atoms): 33 s on one shared H100.", "rev-vdW-DF2 force constants of an adsorbate by finite differences in our DFT code, 3 runs (115 atoms): 1,480 to 4,764 s each on 16 vCPUs (AMD EPYC, Intel Xeon)."]}